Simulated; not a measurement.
{"formula": "GaGe2Si", "space_group": "I-42d", "property": "electric field gradients and quadrupole couplings", "method": {"name": "r²SCAN", "program": "dft", "known_error": "In our tests on 74 crystals, 83 quadrupole couplings of various elements lay typically 10% from the measured ones, and within 25% four times in five, though small ones can be far off."}, "notes": ["The gradients are for atoms at rest. Vzz is the tensor's principal value of largest size. A coupling is the size of eQVzz/h, for the isotope's tabulated quadrupole moment Q (Stone, IAEA, INDC(NDS)-0833, 2021)."], "caution": "Some of these results are doubtful; see the notes after them.", "values": {"sites": {"Ga": {"Vzz_1e21_V_per_m2": 1.96, "asymmetry": 0.0, "Vzz_axis": "along c", "isotope": "69Ga", "quadrupole_coupling_size_MHz": 8.11, "highest_NQR_line_MHz": 4.06}, "Ge": {"Vzz_1e21_V_per_m2": -0.95, "asymmetry": 0.08, "isotope": "73Ge", "quadrupole_coupling_size_MHz": 4.49, "highest_NQR_line_MHz": 0.748}, "Si": {"Vzz_1e21_V_per_m2": 0.0}}}, "structure": {"cell": {"a": 5.647, "c": 11.159}, "sites": [["Ga", "4a", 0, 0, 0], ["Ge", "8d", 0.2598, 0.25, 0.125], ["Si", "4b", 0, 0, 0.5]], "relaxed_in": "r²SCAN", "starting_structure": "a calculated one from the Alexandria database"}, "ground_state": {"method": "r²SCAN", "program": "dft", "energy_above_hull_meV_per_atom": 103, "magnetic_order": "none"}, "notes_on_the_results": {"notes": ["By Löwdin's projections, Ga's p orbital along the axis of Vzz holds 0.63 electrons, and the two across it 0.66 each on average. These counts move charge from anions to cations, so they compare only between sites with like neighbours, and to about 0.03 electron. In our tests an imbalance of under 0.2 electron followed the gradient poorly.", "At Si, Vzz is under 0.005 in size, and is counted as zero.", "At Ge, a coarser mesh of k-points may change the gradient by up to a quarter, or by 0.04 × 10²¹ V/m² where it is small."]}, "run_times": {"this_property": ["r²SCAN single point with electric field gradients (8 atoms, 2,304 k-points): 14 s on 16 vCPUs (AMD EPYC).", "r²SCAN single point with electric field gradients (8 atoms, 1,024 k-points): 27 s on 4 vCPUs (AMD EPYC).", "r²SCAN single point (8 atoms, 600 k-points): 31 s on 4 vCPUs (Intel Xeon).", "Together these used 7.6 vCPU-minutes."]}}